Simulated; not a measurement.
{"formula": "Y5Mo2O12", "space_group": "C2", "property": "Raman spectrum", "method": {"name": "harmonic modes at Γ, from force constants by displacements in r²SCAN+U", "program": "The DFT code, with our own scripts for the modes and their symmetries", "known_error": "In our tests on 11 magnets with a gap, ten of them with a U, half of 62 measured Raman lines were met within 1.2%, and nine in ten within 3.8%; none of those crystals had an imaginary mode at Γ."}, "notes": ["Only a few kinds of bond are examined in naming a mode's motion, so it may also stretch others.", "Scattering by magnons is left out.", "A negative frequency is an imaginary one.", "Wavevectors q are in the reciprocal axes of the conventional cell.", "The remaining notes are on the crystal's structure and ground state.", "The gap in r²SCAN+U may be too narrow, but a U on Mo or W can also open a gap in a crystal that is really a metal.", "r²SCAN+U can choose the wrong magnetic order, or give one to a crystal that really has none.", "With a U, an order of the d orbitals can distort a crystal far more than it really does."], "caution": "Some of these results are doubtful; see the notes after them.", "values": {"lines_allowed_by_symmetry": 54, "strongest_line_cm-1": null, "strongest_line_percent_of_area": null, "strongest_line_efficiency_1e-9_per_cm_per_sr": null, "total_efficiency_1e-9_per_cm_per_sr": null, "lines": [{"frequency_cm-1": -199, "symmetry": "B", "kinetic_energy_and_motion": "O 58%, Mo 34%"}, {"frequency_cm-1": 101, "symmetry": "A", "kinetic_energy_and_motion": "Mo 46%, Y 38%, O 16%"}, {"frequency_cm-1": 120, "symmetry": "B", "kinetic_energy_and_motion": "Y 66%, Mo 23%"}, {"frequency_cm-1": 137, "symmetry": "B", "kinetic_energy_and_motion": "Y 77%, Mo 15%"}, {"frequency_cm-1": 137, "symmetry": "A", "kinetic_energy_and_motion": "Y 91%"}, {"frequency_cm-1": 155, "symmetry": "A", "kinetic_energy_and_motion": "Y 95%"}, {"frequency_cm-1": 159, "symmetry": "B", "kinetic_energy_and_motion": "Y 68%, Mo 24%"}, {"frequency_cm-1": 171, "symmetry": "A", "kinetic_energy_and_motion": "Y 89%"}, {"frequency_cm-1": 179, "symmetry": "A", "kinetic_energy_and_motion": "Y 87%"}, {"frequency_cm-1": 184, "symmetry": "B", "kinetic_energy_and_motion": "Y 75%, Mo 20%"}, {"frequency_cm-1": 189, "symmetry": "A", "kinetic_energy_and_motion": "Y 75%, O 17%"}, {"frequency_cm-1": 195, "symmetry": "A", "kinetic_energy_and_motion": "O 61%, Y 34%"}, {"frequency_cm-1": 198, "symmetry": "B", "kinetic_energy_and_motion": "O 51%, Y 41%"}, {"frequency_cm-1": 202, "symmetry": "B", "kinetic_energy_and_motion": "Y 42%, Mo 34%, O 24%"}, {"frequency_cm-1": 207, "symmetry": "B", "kinetic_energy_and_motion": "O 38%, Mo 32%, Y 30%"}, {"frequency_cm-1": 228, "symmetry": "B", "kinetic_energy_and_motion": "Y 58%, O 33%"}, {"frequency_cm-1": 244, "symmetry": "A", "kinetic_energy_and_motion": "Y 61%, O 22%, Mo 17%"}, {"frequency_cm-1": 255, "symmetry": "B", "kinetic_energy_and_motion": "Y 48%, O 35%, Mo 17%"}, {"frequency_cm-1": 262, "symmetry": "B", "kinetic_energy_and_motion": "Y 61%, O 34%"}, {"frequency_cm-1": 274, "symmetry": "B", "kinetic_energy_and_motion": "O 60%, Y 24%, Mo 16%"}, {"frequency_cm-1": 278, "symmetry": "A", "kinetic_energy_and_motion": "O 47%, Y 27%, Mo 26%"}, {"frequency_cm-1": 285, "symmetry": "A", "kinetic_energy_and_motion": "O 99%"}, {"frequency_cm-1": 298, "symmetry": "A", "kinetic_energy_and_motion": "O 88%"}, {"frequency_cm-1": 302, "symmetry": "B", "kinetic_energy_and_motion": "O 63%, Y 19%, Mo 18%"}, {"frequency_cm-1": 303, "symmetry": "A", "kinetic_energy_and_motion": "O 51%, Mo 33%, Y 16%"}, {"frequency_cm-1": 313, "symmetry": "B", "kinetic_energy_and_motion": "O 79%"}, {"frequency_cm-1": 326, "symmetry": "B", "kinetic_energy_and_motion": "O 74%"}, {"frequency_cm-1": 335, "symmetry": "A", "kinetic_energy_and_motion": "O 88%"}, {"frequency_cm-1": 343, "symmetry": "B", "kinetic_energy_and_motion": "O 84%"}, {"frequency_cm-1": 344, "symmetry": "A", "kinetic_energy_and_motion": "O 99%"}, {"frequency_cm-1": 354, "symmetry": "B", "kinetic_energy_and_motion": "O 68%, Y 26%"}, {"frequency_cm-1": 362, "symmetry": "A", "kinetic_energy_and_motion": "O 98%"}, {"frequency_cm-1": 376, "symmetry": "B", "kinetic_energy_and_motion": "O 97%"}, {"frequency_cm-1": 384, "symmetry": "A", "kinetic_energy_and_motion": "O 93%"}, {"frequency_cm-1": 386, "symmetry": "A", "kinetic_energy_and_motion": "O 92%"}, {"frequency_cm-1": 395, "symmetry": "B", "kinetic_energy_and_motion": "O 91%"}, {"frequency_cm-1": 403, "symmetry": "B", "kinetic_energy_and_motion": "O 99%"}, {"frequency_cm-1": 423, "symmetry": "B", "kinetic_energy_and_motion": "O 94%"}, {"frequency_cm-1": 424, "symmetry": "A", "kinetic_energy_and_motion": "O 96%"}, {"frequency_cm-1": 458, "symmetry": "B", "kinetic_energy_and_motion": "O 96%; stretches Mo–O"}, {"frequency_cm-1": 461, "symmetry": "A", "kinetic_energy_and_motion": "O 96%"}, {"frequency_cm-1": 466, "symmetry": "B", "kinetic_energy_and_motion": "O 93%; stretches Mo–O"}, {"frequency_cm-1": 468, "symmetry": "A", "kinetic_energy_and_motion": "O 95%; stretches Mo–O"}, {"frequency_cm-1": 496, "symmetry": "B", "kinetic_energy_and_motion": "O 94%"}, {"frequency_cm-1": 497, "symmetry": "A", "kinetic_energy_and_motion": "O 96%; stretches Mo–O"}, {"frequency_cm-1": 515, "symmetry": "A", "kinetic_energy_and_motion": "O 100%"}, {"frequency_cm-1": 543, "symmetry": "A", "kinetic_energy_and_motion": "O 99%"}, {"frequency_cm-1": 566, "symmetry": "B", "kinetic_energy_and_motion": "O 92%"}, {"frequency_cm-1": 593, "symmetry": "B", "kinetic_energy_and_motion": "O 94%; stretches Mo–O"}, {"frequency_cm-1": 631, "symmetry": "A", "kinetic_energy_and_motion": "O 99%; stretches Mo–O"}, {"frequency_cm-1": 642, "symmetry": "B", "kinetic_energy_and_motion": "O 85%; stretches Mo–O"}, {"frequency_cm-1": 701, "symmetry": "B", "kinetic_energy_and_motion": "O 85%, Mo 15%; stretches Mo–O"}, {"frequency_cm-1": 732, "symmetry": "A", "kinetic_energy_and_motion": "O 98%; stretches Mo–O"}, {"frequency_cm-1": 795, "symmetry": "A", "kinetic_energy_and_motion": "O 99%; stretches Mo–O"}], "optical_modes_by_where_symmetry_allows_them": {"Raman and infrared": "26A + 28B"}}, "structure": {"cell": {"a": 12.268, "b": 5.753, "c": 7.484, "beta": 107.96}, "sites": [["Y", "2a", 0, 0, 0], ["Y", "4c", 0.1864, 0.5042, 0.3231], ["Y", "4c", 0.1949, 0.4998, 0.861], ["Mo", "2b", 0, 0.2381, 0.5], ["Mo", "2b", 0, 0.7938, 0.5], ["O", "4c", 0.0003, 0.0137, 0.2972], ["O", "4c", 0.0004, 0.5124, 0.6831], ["O", "4c", 0.1535, 0.7502, 0.0728], ["O", "4c", 0.1562, 0.2539, 0.0774], ["O", "4c", 0.1589, 0.7503, 0.5816], ["O", "4c", 0.1684, 0.2654, 0.5835]], "relaxed_in": "r²SCAN+U (U = 2.7 eV on Mo)", "starting_structure": "a measured one from the Crystallography Open Database"}, "ground_state": {"method": "r²SCAN+U", "program": "dft", "energy_above_hull_meV_per_atom": 0, "magnetic_order": "ferromagnetic"}, "notes_on_the_results": {"notes": ["The lines' areas aren't calculated. The DFT code gives a magnet's only in a GGA, and in PBEsol without a U this one has no gap, or almost none.", "An imaginary frequency means that in r²SCAN+U the crystal would distort along that vibration. Moving the atoms along the vibration at 199i cm⁻¹ would lower the space group to P1.", "Its harmonic spectrum, by frozen waves, has a mode of 237i cm⁻¹ at q = (1/2, 1/2, 0), so the crystal may distort at 0 K, and all of this is for the undistorted structure.", "The remaining notes are on the crystal's structure and ground state.", "The crystal's relaxation began in space group C2/m with 19 atoms in the primitive cell, and didn't keep that symmetry."]}, "run_times": {"this_property": ["r²SCAN+U finite-difference Γ-point phonons with their ground state (19 atoms, 120 k-points, spin-polarised): 50 min on 16 vCPUs (AMD EPYC).", "PBEsol single point (19 atoms, 36 k-points, spin-polarised): 16 s on 4 vCPUs (AMD EPYC).", "Together these used 13 vCPU-hours."]}}